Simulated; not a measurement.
{"formula": "Fe2MnSi", "space_group": "Fm-3m", "property": "relaxed structure and formation energy", "method": {"name": "r²SCAN", "program": "dft", "known_error": "On magnetic metals in our tests, it missed measured formation enthalpies by 0.08 eV per atom and volumes by 2% on average."}, "notes": ["A learned potential took the relaxation's first steps, and DFT finished it. No distortion of lower symmetry was looked for, except any that an order of spins or orbitals brings, so the crystal may be unstable against one.", "The hull is built from a list of measured and predicted phases of these elements, in the same method. Most of those were relaxed by a learned potential and then loosely by DFT, which in a few left the potential's cell as it was.", "In our tests the cohesive energies of 22 transition metals missed by 0.4 eV per atom on average, and a compound carries its elements' errors in proportion.", "The states at the Fermi level are averaged over about 0.1 eV.", "A real form can lie above another if it is made at high pressure or temperature. DFT can also misrank two forms, as r²SCAN puts rutile above anatase, and hcp Co above bcc.", "r²SCAN puts the magnetic metals Cr, Fe and Co too low in energy beside many of their compounds, so one that has been made can seem unstable, most of all where that element is among its competing phases. In our tests, the formation energies of CoSb, Co₂P, Zr₂Co, HfCo₂, FeGe, FeSi and Cr₃Si lay about 0.1 to 0.2 eV per atom above measured ones, but those of Pt's alloys with Cr or Fe (CrPt₃, FePt, FePt₃ and Fe₃Pt) lay about as far below.", "r²SCAN can give a metal moments that are too large, or that the real one lacks, and can choose the wrong order."], "caution": "Some of these results are doubtful; see the notes after them.", "values": {"formation_energy_eV_per_atom": -0.18, "energy_above_hull_meV_per_atom": 84, "cohesive_energy_eV_per_atom": 4.49, "band_gap_eV": 0.0, "states_at_fermi_level_per_eV_per_atom": 0.58, "unenhanced_sommerfeld_coefficient_mJ_per_K2_per_mol_of_atoms": 1.37, "density_g_per_cm3": 7.49, "volume_Å3_per_atom": 10.8, "magnetic_order": "antiferromagnetic", "kind_of_order_is_decided_in_this_method": true, "net_moment_μB_per_formula_unit": 0.0, "dimensions_of_bonding": 3, "is_polar": false, "nearest_neighbours_Å": {"Fe–Mn": 2.41, "Fe–Si": 2.41}, "neighbours": {"Fe": "4 Si at 2.41 Å, 4 Mn at 2.41 Å and 6 Fe at 2.78 Å", "Mn": "8 Fe at 2.41 Å and 6 Si at 2.78 Å", "Si": "8 Fe at 2.41 Å and 6 Mn at 2.78 Å"}, "shortest_distances_of_other_pairs_Å": {"Mn–Mn": 3.94, "Si–Si": 3.94}, "lowest_mixture_of_other_formulas": [{"formula": "MnFeSi", "space_group": "Pnma", "share_of_atoms": 0.703, "formation_energy_eV_per_atom": -0.352, "structure_is_by_analogy": true}, {"formula": "Fe17Si", "space_group": "C2/m", "share_of_atoms": 0.281, "formation_energy_eV_per_atom": -0.06, "structure_is_from": "our own calculations"}, {"formula": "Mn", "share_of_atoms": 0.016}], "energy_above_that_mixture_meV_per_atom": 84}, "measured": ["The measured Curie temperature is 220 K, from the magnetic susceptibility, on a polycrystal (Bainsla et al., arXiv:1306.3086, 2013).", "Measured: saturation moment per atom 0.6 μB (L2_1, 5 K, bulk, prepared at 900 C).", "Measured: saturation moment per atom 0.525 μB (magnetization).", "Measured: saturation moment per atom 0.55 μB (polycrystal, 3 K, vibrating sample magnetometry).", "Measured: volume 10.92 Å³/atom (diffraction)."], "structure": {"cell": {"a": 5.57}, "sites": [["Fe", "8c", 0.25, 0.25, 0.25], ["Mn", "4a", 0, 0, 0], ["Si", "4b", 0.5, 0.5, 0.5]], "relaxed_in": "r²SCAN", "before_relaxation": {"source": "a calculated one from the Materials Project", "space_group": "Fm-3m", "cell": {"a": 5.547}, "sites": [["Fe", "8c", 0.25, 0.25, 0.25], ["Mn", "4a", 0, 0, 0], ["Si", "4b", 0.5, 0.5, 0.5]]}}, "notes_on_the_results": {"notes": ["The formation energy is relative to ferromagnetic bcc Fe, antiferromagnetic δ-Mn (lower in r²SCAN than its usual form) and diamond Si.", "Another structure of this formula, one built by analogy with a form of Fe₂CoSi, in space group F-43m, lies 6 meV per atom below the crystal. That structure has a formation energy of −0.186 eV per atom and 11.7 Å³ per atom, and is listed with 4 atoms in its primitive cell. On its own mesh of k-points, that structure's gap is zero in r²SCAN (a full calculation may find another magnetic order).", "The relaxed crystal is itself among the listed phases, one from the Materials Project, and the Materials Project or the COD lists a sample in its space group.", "In its magnetic order, a distortion strains the crystal by up to 0.4% and shifts atoms by up to 0.03 Å, which is averaged out in the structure that is given."]}, "run_times": {"relaxation_and_ground_state": ["r²SCAN single point, 15 runs: from 2 s (4 atoms, 1,024 k-points, light settings) to 2.1 min (8 atoms, 512 k-points, spin-polarised, light settings) on 4 vCPUs, summing to 7.3 min.", "r²SCAN single point, 3 runs (8 atoms, spin-polarised): from 25 s to 1.9 min (both of those: 2,916 k-points) on 16 vCPUs, summing to 2.9 min.", "r²SCAN relaxation (4 atoms, 1,024 k-points, spin-polarised, 4 steps): 28 s on 4 vCPUs (Intel Xeon).", "r²SCAN relaxation, 5 runs (spin-polarised): from 19 s (4 atoms, 17×17×17 k-mesh, 3 steps) to 96 s (8 atoms, 490 k-points, 8 steps) on 16 vCPUs, summing to 4.3 min.", "r²SCAN single point with band energies (8 atoms, 2,916 k-points, bands at 266 k-points, spin-polarised): 45 s on 16 vCPUs (AMD EPYC).", "Together these used 2.6 vCPU-hours."]}}